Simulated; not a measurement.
{"material": "amorphous In₁₁Se₈₉", "family": "infrared chalcogenide glasses", "design": {"base": "Se", "second": "In", "second_percent": 11, "third": null, "third_percent": 0, "fourth": null, "fourth_percent": 0}, "nominal_atomic_percent": {"In": 11.0, "Se": 89.0}, "method": "One cell of this glass. A learned potential (a NEP) made a melt of about 100 atoms at 1400 K. The DFT code then cooled it on r²SCAN+rVV10's own forces, from 1200 to 300 K at 14 K/ps under 0.3 GPa, at Γ, with large-core PAW datasets, a cutoff of 300 eV, a smearing of 0.15 eV, steps of 10 fs and a loose convergence of the electrons. It then relaxed the atoms and the volume at 0 K, with its usual datasets. One cell's values scatter about the glass's. The load was chosen to bring six trial glasses near their measured densities when a learned potential cooled them. So fast a quench leaves more disorder than a real glass has, and the composition may really crystallise or unmix. The DFT code calculated the cells in r²SCAN+rVV10 at Γ, without spin. A cell counts as relaxed if no force is over 0.15 eV/Å. A learned potential proposes how the ions follow a strain or a field, and directions in which it slides are pinned. That can leave one cell's modulus a fifth too high. The moduli are Voigt's averages, an upper bound. Neighbours are counted within 0.4 Å of the sum of their covalent radii but not across four-membered rings, and their means are over the atoms. The mean bond length averages each kind of bond's median. The formation energy is from the elements' crystals, in the same build and at the same cutoff but on their own k-meshes, with no correction. The electrons' responses are plain r²SCAN's. ε∞ and the Born charges are by perturbation theory, on a shifted 2×2×2 mesh. The spectrum is the DFT code's, of independent electrons on a 2×2×2 mesh, with the empty bands raised by HSE06's shift. Tauc's line is fitted where α is 100,000 to 400,000 per cm. The index is at 1550 nm, from that spectrum alone. The index leaves out the defects' absorption, below the Tauc gap or under 0.25 eV in r²SCAN. From that cut up to the foot of the range of Tauc's fit, or to 0.2 eV above the cut if that is higher, ε₂ is capped by a curve of Tauc's form, (1 − cut/E)², which is scaled to meet the spectrum there, so that ε₂ falls to zero with no step. That shape is a choice. The cut, and the share of ε₂ that the cap keeps, are the whole glass's. A nearly gapless cell's index can be a fifth from the others'.", "check_against_measurements": "None of these values has been checked against measurements.", "atoms_in_the_cell": {"In": 12, "Se": 92}, "density_g_per_cm3": 4.544, "youngs_modulus_gpa": null, "mean_coordination": 2.385, "mean_bond_length_angstrom": 2.476, "formation_energy_ev_per_atom": -0.095, "static_dielectric_constant": 10.547, "refractive_index": 2.652, "tauc_gap_ev": 1.578, "bulk_modulus_gpa": null, "shear_modulus_gpa": null, "electronic_dielectric_constant": 7.282, "hse06_gap_between_levels_at_gamma_ev": 1.669, "failures": [], "structure_relaxed_by_dft": {"cubic_cell_side_angstrom": 14.672, "positions_angstrom": {"In": [[12.675, 6.722, 3.732], [5.727, 2.274, 4.954], [13.905, 12.41, 4.003], [13.066, 4.174, 11.037], [14.179, 7.575, 11.078], [11.154, 14.628, 6.749], [9.57, 3.419, 6.879], [2.875, 14.185, 5.121], [12.819, 6.265, 14.545], [12.499, 11.396, 7.547], [10.37, 6.251, 9.609], [1.052, 8.839, 4.231]], "Se": [[8.286, 10.36, 7.944], [5.422, 11.961, 6.956], [12.806, 3.294, 4.831], [3.769, 5.22, 14.459], [0.265, 11.961, 8.173], [5.2, 2.857, 10.718], [10.075, 0.373, 1.575], [5.273, 4.158, 3.253], [4.24, 14.342, 2.954], [5.321, 5.211, 11.065], [6.451, 6.904, 5.413], [1.113, 11.171, 5.26], [14.301, 2.443, 14.324], [7.753, 9.633, 2.082], [5.215, 13.027, 11.297], [10.632, 1.609, 14.338], [11.911, 12.321, 12.354], [7.504, 0.376, 7.954], [2.64, 11.249, 1.719], [6.901, 7.044, 14.061], [11.135, 2.219, 8.667], [4.688, 9.685, 6.426], [0.229, 0.173, 4.761], [3.131, 2.19, 5.613], [5.398, 1.013, 14.167], [11.735, 8.943, 7.372], [0.017, 1.789, 1.878], [9.269, 13.077, 0.535], [10.251, 4.628, 1.115], [13.45, 9.127, 2.781], [6.404, 11.628, 2.27], [10.716, 12.886, 8.87], [14.033, 12.802, 1.468], [3.724, 5.422, 6.718], [5.181, 9.267, 11.906], [11.644, 12.396, 5.213], [2.917, 1.995, 7.952], [12.257, 8.929, 12.224], [10.168, 6.751, 4.152], [8.708, 7.888, 10.722], [2.724, 9.167, 7.474], [3.033, 7.913, 9.513], [7.03, 2.66, 7.302], [5.045, 11.09, 10.192], [6.067, 5.683, 7.379], [14.612, 5.504, 12.725], [10.421, 4.211, 11.528], [3.33, 5.719, 12.19], [13.685, 2.865, 6.948], [13.701, 8.925, 0.313], [10.736, 2.107, 4.888], [4.833, 7.093, 0.651], [9.969, 6.909, 1.798], [2.219, 0.411, 12.323], [2.389, 10.289, 14.252], [9.577, 2.214, 10.483], [8.611, 14.118, 6.147], [6.656, 1.843, 12.182], [10.922, 7.144, 13.026], [1.295, 8.279, 14.659], [1.775, 2.244, 10.899], [1.034, 5.006, 4.999], [10.813, 11.422, 1.156], [3.138, 7.513, 3.546], [1.809, 5.698, 2.903], [0.229, 13.087, 10.285], [8.051, 3.828, 0.912], [13.345, 4.969, 1.972], [14.034, 0.454, 6.967], [11.612, 13.951, 10.848], [6.323, 14.596, 4.117], [7.351, 8.417, 8.882], [14.21, 2.011, 10.212], [3.257, 1.743, 14.015], [7.213, 5.348, 3.836], [9.697, 10.481, 3.026], [9.502, 5.895, 7.216], [8.476, 11.286, 11.383], [5.85, 10.413, 13.747], [14.369, 11.711, 12.025], [2.573, 4.394, 8.39], [3.503, 13.168, 7.397], [7.2, 4.798, 13.61], [7.691, 13.442, 11.479], [13.026, 6.097, 9.213], [12.735, 0.84, 13.612], [4.478, 10.413, 2.894], [1.106, 14.392, 1.625], [9.678, 9.454, 6.309], [1.492, 9.183, 10.759], [8.252, 10.46, 13.579], [14.408, 6.901, 5.73]]}}, "notes_on_the_results": {"why_null": "Values of youngs_modulus_gpa, bulk_modulus_gpa and shear_modulus_gpa that aren't known to be sound are left out."}, "run_times": ["melt and quench on a learned NEP in LAMMPS, and an anneal on PET-MAD-S 1.6, of which only 4 hot melts are used here, 6 runs (97 to 104 atoms): 1,015 to 1,123 s each on 4 vCPUs (AMD EPYC).", "r²SCAN+rVV10 dynamics in the DFT code, for one of a quench's four stages, 16 runs (97 to 104 atoms): 1,885 to 5,793 s each on 16 vCPUs (AMD EPYC, Intel Xeon).", "r²SCAN+rVV10 relaxation, 4 runs (97 to 104 atoms): 163 to 659 s each on 8 vCPUs (AMD EPYC, Intel Xeon).", "r²SCAN+rVV10 elastic constants in the DFT code, with the ions' moves proposed by the learned potential PET-MAD-S 1.6, 3 runs (97 to 104 atoms): 253 to 409 s each on 16 vCPUs (AMD EPYC, Intel Xeon).", "r²SCAN optical spectrum and HSE06 levels in the DFT code, 4 runs (97 to 104 atoms): 118 to 320 s each on 16 vCPUs (AMD EPYC, Intel Xeon).", "elastic constants in the DFT code, with no result: 138 s on 16 vCPUs (AMD EPYC).", "r²SCAN response to a field in the DFT code, 4 runs (97 to 104 atoms): 650 to 1,196 s each on 16 vCPUs (Intel Xeon).", "r²SCAN+rVV10 force constants in the DFT code, along moves proposed by the learned potential PET-MAD-S 1.6, 3 runs (97 to 104 atoms): 95 to 265 s each on 16 vCPUs (AMD EPYC, Intel Xeon).", "r²SCAN+rVV10 force constants in the DFT code, with no result: 146 s on 16 vCPUs (AMD EPYC)."]}